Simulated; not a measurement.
{"material": "amorphous Ge₂₃As₁₇Se₆₀", "nominal_atomic_percent": {"As": 17.0, "Ge": 23.0, "Se": 60.0}, "how_its_cells_were_made": "A learned potential (a NEP) cooled 6 melts of about 100 atoms (starting temperature 1200 K) at 0.7 K/ps, under 0.3 GPa, and another, PET-MAD, annealed them. VASP, in r²SCAN+rVV10 without spin, then relaxed each glass's atoms and volume at 0 K. The melts were cooled under a load, which was chosen to bring six trial glasses near their measured densities. So fast a quench leaves more disorder than a real glass has, and the composition may really crystallise or unmix.", "cell": "Number 3 of 6. One cell's values scatter about the glass's.", "atoms_in_the_cell": {"As": 16, "Ge": 22, "Se": 58}, "structure": {"method": "A learned potential's quench, last relaxed in r²SCAN+rVV10 by our DFT code.", "cubic_cell_side_angstrom": 14.183, "positions_angstrom": {"As": [[1.03, 7.24, 11.03], [6.71, 1.66, 13.52], [6.38, 11.7, 7.95], [5.38, 5.12, 12.87], [8.86, 9.1, 8.77], [2.19, 0.55, 0.88], [5.11, 10.74, 9.8], [0.45, 9.15, 0.05], [5.95, 8.73, 12.59], [10.07, 1.46, 11.94], [1.32, 2.71, 11.07], [9.22, 3.84, 3.1], [11.68, 3.64, 3.58], [8.16, 10.1, 5.42], [1.3, 4.66, 3.36], [10.26, 12.07, 2.45]], "Ge": [[9.78, 3.66, 6.69], [3.71, 2.9, 2.89], [13.92, 1.12, 0.64], [8.7, 6.4, 0.22], [4.6, 10.42, 6.36], [6.8, 12.61, 1.11], [1.44, 8.18, 6.75], [2.56, 7.93, 13.85], [13.31, 13.77, 8.05], [12.67, 5.74, 6.46], [1.69, 7.07, 2.93], [10.44, 14.11, 7.66], [1.53, 11.87, 5.8], [13.84, 12.39, 2.42], [7.19, 0.83, 7.14], [6.78, 1.31, 3.63], [11.29, 3.67, 13.77], [6.29, 7.42, 10.49], [11.44, 11.47, 9.3], [7.84, 9.12, 1.53], [1.33, 4.93, 8.46], [14.02, 14.1, 11.3]], "Se": [[6.17, 9.06, 4.89], [13.53, 1.76, 9.88], [7.82, 4.83, 12.87], [11.98, 5.95, 4.21], [12.93, 0.39, 2.71], [10.93, 5.28, 8.02], [10.95, 5.76, 0.69], [3.34, 4.38, 4.68], [2.57, 0.87, 3.25], [7.72, 1.32, 11.36], [11.78, 11.88, 6.99], [13.6, 3.43, 0.17], [5.87, 10.43, 1.36], [8.4, 4.77, 5.12], [2.8, 6.74, 8.11], [9.08, 8.7, 13.74], [9.8, 12.99, 9.88], [12.12, 11.11, 1.29], [3.68, 7.53, 1.68], [0.23, 4.15, 6.52], [5.48, 13.72, 13.67], [9.52, 9.76, 3.2], [1.53, 10.36, 7.7], [9.09, 1.46, 3.47], [10.83, 3.78, 11.48], [5.76, 1.97, 5.63], [2.12, 0.46, 11.67], [13.87, 5.44, 10.12], [13.87, 7.65, 1.78], [13.43, 8.33, 12.34], [8.54, 2.46, 8.36], [2.68, 3.1, 9.12], [4.66, 2.78, 12.85], [11.04, 9.24, 9.91], [1.64, 12.4, 1.07], [8.56, 6.98, 9.88], [9.06, 12.41, 0.38], [6.9, 10.61, 11.45], [13.28, 7.97, 6.98], [8.57, 13.43, 6.16], [12.74, 13.92, 13.25], [3.64, 12.09, 4.82], [5.63, 13.91, 8.55], [13.78, 12.05, 10.03], [5.23, 5.3, 10.49], [3.62, 9.36, 12.28], [11.52, 2.41, 5.63], [7.32, 6.88, 2.13], [2.44, 4.02, 1.25], [1.14, 14.0, 6.75], [5.92, 2.86, 2.08], [13.94, 11.07, 4.36], [5.45, 8.64, 8.64], [9.46, 8.34, 6.53], [1.99, 5.89, 12.78], [6.38, 13.18, 3.36], [2.55, 8.44, 4.68], [9.94, 1.83, 0.19]]}}, "density": {"method": "The volume that VASP's r²SCAN+rVV10 gave after the learned potential's quench.", "known_error": "It was about 4% under the measured density in 32 chalcogenide glasses and films.", "g_per_cm3": 4.29}, "thermal_conductivity": {"method": "Calculated by the harmonic theory of Allen and Feldman, in r²SCAN+rVV10 without spin, by our plane-wave PAW DFT code. That relaxed the cell's atoms again at its volume, to 0.003 eV/Å, and found its force constants by perturbation theory, at 300 eV and Γ. They were interpolated to 4×4×4 wavevectors, with the long-ranged forces of the Born charges. A mode's diffusivity sums its couplings to the others by the heat flux, and we gave that sum's delta function a Gaussian's standard deviation of 0.43 meV, which is four spacings of the lower half of the modes. The modes have Bose–Einstein statistics, and the structure is frozen at every temperature. Anharmonicity, the long free paths of sound waves, any electrons' heat and a film's interfaces are left out.", "known_error": "It usually reads low, and it failed its check on changes. For about 35 chalcogenide glasses and films at room temperature, it gave a median of about 0.75 of the measured value, and 0.6 to 1.15 for eight in ten. Most bulk selenides read about 0.7, as did Ge₂Sb₂Te₅, the best-measured film, while one laboratory's films and two Te-rich glasses mostly read high. It followed the changes among bulk Ge–Ga–Se glasses, but among like tellurides it did worse than assuming none. Other temperatures are unchecked, and many such glasses soften or crystallise below 600 K.", "at_300_k_w_per_m_k": 0.157, "along_x_y_and_z_at_300_k_w_per_m_k": [0.155, 0.164, 0.152], "by_temperature_w_per_m_k": {"100 K": 0.138, "150 K": 0.149, "200 K": 0.153, "250 K": 0.156, "300 K": 0.157, "400 K": 0.159, "500 K": 0.159, "600 K": 0.16}}, "dielectric_response": {"method": "Perturbation theory in r²SCAN+rVV10 by our DFT code, on one shifted k-point, with the ions' part from the harmonic modes at Γ. One soft mode can dominate that part in a cell.", "known_error": "These weren't checked against measurements, and defect levels in a quenched cell's gap can inflate them. In 99 chalcogenide cells the electronic constant was a median 6% above that of a method in VASP, and the static one 9%.", "electronic_dielectric_constant": 7.4, "static_dielectric_constant": 10.0, "mean_born_charges_e": {"As": 1.32, "Ge": 2.3, "Se": -1.24}}, "run_times": ["r²SCAN+rVV10 relaxation, perturbation theory with a field and Allen–Feldman sums in our DFT code (96 atoms): 838 s on 16 vCPUs (AMD EPYC)."]}